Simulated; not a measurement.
{"molecule": "YCl3(CO)", "what": "How carbonyltrichloroyttrium ionises, takes up an electron and breaks into ions, in the gas", "formula": "CCl3OY", "ligands": {"CO": "carbonyl"}, "about": "Each species is calculated as one molecule in vacuum, in its lowest form found. Molecules are chosen to fill series, and some have never been made.", "series": ["The ions of MCl3(CO), in the gas", "The ions of YCl3L (L neutral), in the gas", "Ions by the loss of Cl from MCl3(CO), in the gas", "Ions by the loss of Cl from YCl3L (L neutral), in the gas", "Ions by the loss of CO from MCl3(CO), in the gas", "Ions by the loss of L from YCl3L (L neutral), in the gas"], "method": {"program": "PySCF 2.15.1, with density fitting. Our own code converges most of its orbitals, by direct minimisation, moves the atoms, and does some of its sums in a faster order.", "structures": "Relaxed in ωB97X-D3(BJ) and def2-TZVP (def2-SVP on C and H past 12 atoms), with core potentials beyond Kr, and with diffuse s and p functions for an anion. Differences of its forces gave the harmonic vibrations. Hirshfeld's charges and spins rest on spherical, spin-restricted Hartree–Fock atoms in their ground configurations, with fractional fillings.", "search": "A neutral's shapes, conformers and spins were searched with the learned potential OrbMol-v2, and then with DFT. Each ion was relaxed in its likely spins, first in def2-SVP, from the neutral's structure, from forms that the potential proposed and, with up to 8 atoms, from stretched and bent ones. It's the lowest form that any start reached, even if its bonds changed. Other isomers weren't searched for, and may lie lower.", "energies": "Differences of single points on those structures, with all electrons and scalar relativity (X2C), in x2c-TZVPPall with diffuse s, p and d functions (on H, x2c-TZVPall with a diffuse s). Each electronic state is the lowest found in ωB97X-D3(BJ), and the other methods start from it. Open shells are unrestricted, and so is a singlet where that was found to lower it. The main method is ωB97M-V, whose VV10 term is added after convergence, and B2GP-PLYP is a double hybrid. Each species has the spin that is lowest in ωB97M-V, unless all three other functionals put another lower. PBE0, and r²SCAN more so, tend to spread a hole or an extra electron too widely, which makes such ions too stable. An anion counts only if it holds its electron, in ωB97M-V and at its own structure, since the energy of one that doesn't depends on the basis.", "CCSD(T)": "On BHandHLYP's determinant of the same state, in x2c-QZVPPall with diffuse s to f functions (on H, x2c-TZVPPall with diffuse s and p). The empty orbitals are cut to the natural ones with fillings over about 10⁻⁴, and MP2 adds the rest. The valence is correlated, with the outer core of groups 1 to 12 and the filled d shell of groups 13 and 14. It isn't extrapolated to a complete basis.", "shared_terms": "Every method's value includes the same spin–orbit shift, from two-component X2C with Boettger's screening, in a split-valence basis, with 30% exact and 70% non-collinear Slater exchange, whose spin part is scaled where a transition metal's spin would otherwise change. In tests that scaling itself lowered a state by up to 0.14 eV (2% of an ionisation energy), and which states had it isn't recorded. The shift can also miss much of a degenerate level's lowering, which matters most in small radicals of heavy metals. Adiabatic values and thresholds are for 0 K, with the same unscaled zero-point energies. Vertical ones have none. An affinity is positive where the anion lies below the neutral.", "neutrals_whose_search_was_refined_in_PBE0-D3(BJ)_in_dft": ["YCl3(CO)", "YCl3", "CO"]}, "checks_against_measurements": ["On 24 measured vertical ionisation energies of transition metals' compounds (d⁰ and d¹⁰ halides and oxides, metallocenes and two carbonyls), ωB97M-V is off by a mean of 0.22 eV (2.3%), which passes the limit of 5% that was set beforehand, as do its trends. It had no case like this one, so this counts as unchecked.", "On 23 measured adiabatic ionisation energies of transition metals' compounds (small oxides, carbonyls, Cp compounds and three monofluorides), ωB97M-V is off by a mean of 0.22 eV (2.9%), which passes the limit of 5% that was set beforehand, as do its trends. It had no case like this one, so this counts as unchecked.", "On 36 measured adiabatic electron affinities of transition metals' compounds (mostly oxides and carbonyls, with only two halides), ωB97M-V is off by a mean of 0.20 eV (9.8%), which passes the limit of 12% that was set beforehand, as do its trends. It had no case like this one, so this counts as unchecked.", "On 14 measured vertical detachment energies (two thirds of them of metal halides' closed-shell anions), ωB97M-V is off by a mean of 0.13 eV (2.7%), but that is too few to judge. It gave no value for 1 more. Its mean signed error is -2.0%, and its largest is 0.22 eV. Its differences between related molecules are 17% off, and 5 of the 5 that are clearly not zero have the right sign. The other methods' mean errors are PBE0-D3(BJ) 11.1% on 14, r²SCAN-D4 15.0% on 14, B2GP-PLYP-D3(BJ) 5.4% on 14, CCSD(T) 1.2% on 14.", "On 16 measured thresholds of dissociative ionisation (of halomethanes, three hydrides and three carbonyls), ωB97M-V is off by a mean of 0.25 eV (2.1%), which passes the limit of 3% that was set beforehand, as do its trends. It had no case like this one, so this counts as unchecked.", "Vertical affinities and the other thresholds have no check of their own."], "check_of_the_search": "120 of these molecules, of up to 25 atoms, were drawn at random and calculated again from other starts, with twice the search. Of 63 main-group ones, 59 kept their ionisation energies and adiabatic affinity within 0.05 eV (about 0.5% of an ionisation energy), and in 1 a value changed by over 0.2 eV or only one search found the ion. Of 57 with a transition metal, 54 kept their ionisation energies and adiabatic affinity within 0.05 eV (about 0.5% of an ionisation energy), and in none a value changed by over 0.2 eV or only one search found the ion.", "check_in_a_second_code": "Psi4 1.11 repeated ωB97M-V's single points for 56 small molecules drawn at random, from its own first guess and with no search for the electronic state. Of 99 adiabatic ionisation energies and affinities, 88 agree within 0.02 eV (about 0.2% of an ionisation energy, or 1% of an affinity), and 9 differ by over 0.1 eV. In 8 of those Psi4's total energies are the higher, as they would be if it stopped in a higher state. The median difference is 0.3 meV. ", "ionisation": {"vertical_ionisation_energy": {"eV": {"ωB97M-V": 11.33, "PBE0-D3(BJ)": 10.73, "r²SCAN-D4": 10.43, "B2GP-PLYP-D3(BJ)": 11.09, "CCSD(T)": 11.4}, "agreement": "They agree on its sign, and span 0.97 eV (9% of ωB97M-V's).", "of_which_eV": {"spin–orbit": 0.0}}, "adiabatic_ionisation_energy": {"eV": {"ωB97M-V": 10.39, "PBE0-D3(BJ)": 10.19, "r²SCAN-D4": 10.15, "B2GP-PLYP-D3(BJ)": 10.36, "CCSD(T)": 10.48}, "agreement": "They agree on its sign, and span 0.33 eV (3% of ωB97M-V's).", "of_which_eV": {"zero-point": 0.0, "spin–orbit": 0.0}}, "the_ion's_relaxation_from_the_neutral's_structure_in_ωB97M-V_eV": -0.95, "the_orbital_that_is_emptied_in_ωB97M-V": {"percent_on": {"Cl 3p": 100}, "rms_radius_Å": 2.6, "without_that_electron_it_is_a": "doublet"}}, "attachment": {"vertical_electron_affinity": {"eV": {"ωB97M-V": 0.82, "PBE0-D3(BJ)": 1.07, "r²SCAN-D4": 1.12, "B2GP-PLYP-D3(BJ)": 0.74, "CCSD(T)": 0.66}, "agreement": "They agree on its sign, and span 0.46 eV (56% of ωB97M-V's).", "of_which_eV": {"spin–orbit": 0.0}}, "adiabatic_electron_affinity": {"eV": {"ωB97M-V": 1.81, "PBE0-D3(BJ)": 2.0, "r²SCAN-D4": 2.06, "B2GP-PLYP-D3(BJ)": 1.79, "CCSD(T)": 1.75}, "agreement": "They agree on its sign, and span 0.31 eV (17% of ωB97M-V's).", "of_which_eV": {"zero-point": 0.02, "spin–orbit": 0.0}}, "anion's_vertical_detachment_energy": {"eV": {"ωB97M-V": 2.61, "PBE0-D3(BJ)": 2.77, "r²SCAN-D4": 2.74, "B2GP-PLYP-D3(BJ)": 2.5, "CCSD(T)": 2.45}, "agreement": "They agree on its sign, and span 0.32 eV (12% of ωB97M-V's).", "of_which_eV": {"spin–orbit": 0.0}}, "the_ion's_relaxation_from_the_neutral's_structure_in_ωB97M-V_eV": -0.96, "the_extra_electron's_orbital_in_the_relaxed_anion_in_ωB97M-V": {"percent_on": {"C 2p": 48, "O 2p": 22, "Y 4d": 16, "beyond the free atoms' filled and partly filled shells": 10}, "rms_radius_Å": 1.8, "without_that_electron_it_is_a": "singlet"}}, "breaking": {"a_threshold_is": "The least energy that an electron has to bring, for two parts at rest in their lowest forms. An ion can appear later than that, since no barrier or rate of breaking is calculated, and attachment happens only at the molecule's resonances, which aren't calculated either. A negative threshold means that the step gives out energy. To break a bond into neutrals or an ion pair, an electron usually has to excite the molecule first, which can take several eV more than the energy given. Only the breaks that are listed were calculated, and another, such as one within a ligand or the loss of H2 or HX, may need less.", "breaks": [{"parts": [{"species": "YCl2(CO)", "name": "carbonyldichloroyttrium", "spins": {"YCl2(CO)": "doublet", "YCl2(CO)⁺": "singlet", "YCl2(CO)⁻": "triplet"}, "in_ωB97M-V_eV": {"adiabatic ionisation energy": 6.48, "adiabatic electron affinity": 1.2}}, {"species": "Cl", "name": "chlorine atom", "spins": {"Cl": "doublet", "Cl⁺": "triplet", "Cl⁻": "singlet"}, "in_ωB97M-V_eV": {"adiabatic ionisation energy": 12.99, "adiabatic electron affinity": 3.59}}], "thresholds": [{"bond dissociation energy at 0 K": "YCl3(CO) → YCl2(CO) + Cl", "eV": {"ωB97M-V": 5.13, "PBE0-D3(BJ)": 4.85, "r²SCAN-D4": 4.85, "B2GP-PLYP-D3(BJ)": 5.15, "CCSD(T)": 5.24}, "agreement": "They agree on its sign, and span 0.39 eV (8% of ωB97M-V's).", "of_which_eV": {"zero-point": -0.04, "spin–orbit": -0.04}}, {"dissociative ionisation": "e⁻ + YCl3(CO) → YCl2(CO)⁺ + Cl + 2 e⁻", "eV": {"ωB97M-V": 11.62, "PBE0-D3(BJ)": 11.53, "r²SCAN-D4": 11.56, "B2GP-PLYP-D3(BJ)": 11.61, "CCSD(T)": 11.64}, "agreement": "They agree on its sign, and span 0.11 eV (1% of ωB97M-V's).", "of_which_eV": {"zero-point": -0.02, "spin–orbit": -0.04}, "dissociation_energy_of_YCl3(CO)⁺_into_these_in_ωB97M-V_eV": 1.23}, {"dissociative ionisation": "e⁻ + YCl3(CO) → YCl2(CO) + Cl⁺ + 2 e⁻", "eV": {"ωB97M-V": 18.12, "PBE0-D3(BJ)": 17.83, "r²SCAN-D4": 17.88, "B2GP-PLYP-D3(BJ)": 18.04, "CCSD(T)": 18.14}, "agreement": "They agree on its sign, and span 0.31 eV (2% of ωB97M-V's).", "of_which_eV": {"zero-point": -0.04, "spin–orbit": -0.01}, "dissociation_energy_of_YCl3(CO)⁺_into_these_in_ωB97M-V_eV": 7.73}, {"dissociative attachment": "e⁻ + YCl3(CO) → YCl2(CO)⁻ + Cl", "eV": {"ωB97M-V": 3.93, "PBE0-D3(BJ)": 3.56, "r²SCAN-D4": 3.52, "B2GP-PLYP-D3(BJ)": 3.9, "CCSD(T)": 3.89}, "agreement": "They agree on its sign, and span 0.41 eV (10% of ωB97M-V's).", "of_which_eV": {"zero-point": -0.05, "spin–orbit": -0.04}, "dissociation_energy_of_YCl3(CO)⁻_into_these_in_ωB97M-V_eV": 5.74}, {"dissociative attachment": "e⁻ + YCl3(CO) → YCl2(CO) + Cl⁻", "eV": {"ωB97M-V": 1.55, "PBE0-D3(BJ)": 1.33, "r²SCAN-D4": 1.28, "B2GP-PLYP-D3(BJ)": 1.64, "CCSD(T)": 1.71}, "agreement": "They agree on its sign, and span 0.43 eV (28% of ωB97M-V's).", "of_which_eV": {"zero-point": -0.04, "spin–orbit": 0.0}, "dissociation_energy_of_YCl3(CO)⁻_into_these_in_ωB97M-V_eV": 3.35}, {"ion pair": "e⁻ + YCl3(CO) → YCl2(CO)⁺ + Cl⁻ + e⁻", "eV": {"ωB97M-V": 8.03, "PBE0-D3(BJ)": 8.01, "r²SCAN-D4": 7.99, "B2GP-PLYP-D3(BJ)": 8.1, "CCSD(T)": 8.11}, "agreement": "They agree on its sign, and span 0.12 eV (1% of ωB97M-V's).", "of_which_eV": {"zero-point": -0.02, "spin–orbit": 0.0}}]}, {"parts": [{"species": "YCl3", "name": "yttrium trichloride", "spins": {"YCl3": "singlet", "YCl3⁺": "doublet", "YCl3⁻": "doublet"}, "in_ωB97M-V_eV": {"adiabatic ionisation energy": 10.6, "adiabatic electron affinity": 1.45}}, {"species": "CO", "name": "carbon monoxide", "spins": {"CO": "singlet", "CO⁺": "doublet"}, "in_ωB97M-V_eV": {"adiabatic ionisation energy": 14.21}, "notes": ["No form of CO⁻ was found that holds its electron and lies less than 1 eV above CO, in ωB97X-D3(BJ) and without zero-point energy."]}], "thresholds": [{"bond dissociation energy at 0 K": "YCl3(CO) → YCl3 + CO", "eV": {"ωB97M-V": 0.58, "PBE0-D3(BJ)": 0.62, "r²SCAN-D4": 0.64, "B2GP-PLYP-D3(BJ)": 0.66, "CCSD(T)": 0.61}, "agreement": "They agree on its sign, and span 0.08 eV (14% of ωB97M-V's).", "of_which_eV": {"zero-point": -0.05, "spin–orbit": 0.0}}, {"dissociative ionisation": "e⁻ + YCl3(CO) → YCl3⁺ + CO + 2 e⁻", "eV": {"ωB97M-V": 11.19, "PBE0-D3(BJ)": 11.02, "r²SCAN-D4": 10.96, "B2GP-PLYP-D3(BJ)": 11.27, "CCSD(T)": 11.33}, "agreement": "They agree on its sign, and span 0.37 eV (3% of ωB97M-V's).", "of_which_eV": {"zero-point": -0.05, "spin–orbit": 0.0}, "dissociation_energy_of_YCl3(CO)⁺_into_these_in_ωB97M-V_eV": 0.8}, {"dissociative ionisation": "e⁻ + YCl3(CO) → YCl3 + CO⁺ + 2 e⁻", "eV": {"ωB97M-V": 14.8, "PBE0-D3(BJ)": 14.6, "r²SCAN-D4": 14.47, "B2GP-PLYP-D3(BJ)": 14.69, "CCSD(T)": 14.61}, "agreement": "They agree on its sign, and span 0.33 eV (2% of ωB97M-V's).", "of_which_eV": {"zero-point": -0.05, "spin–orbit": 0.0}, "dissociation_energy_of_YCl3(CO)⁺_into_these_in_ωB97M-V_eV": 4.41}, {"dissociative attachment": "e⁻ + YCl3(CO) → YCl3⁻ + CO", "eV": {"ωB97M-V": -0.87, "PBE0-D3(BJ)": -0.92, "r²SCAN-D4": -0.95, "B2GP-PLYP-D3(BJ)": -0.86, "CCSD(T)": -0.94}, "agreement": "They agree on its sign, and span 0.09 eV (10% of ωB97M-V's).", "of_which_eV": {"zero-point": -0.06, "spin–orbit": 0.0}, "dissociation_energy_of_YCl3(CO)⁻_into_these_in_ωB97M-V_eV": 0.94}, {"ion pair": "e⁻ + YCl3(CO) → YCl3⁻ + CO⁺ + e⁻", "eV": {"ωB97M-V": 13.35, "PBE0-D3(BJ)": 13.05, "r²SCAN-D4": 12.88, "B2GP-PLYP-D3(BJ)": 13.17, "CCSD(T)": 13.06}, "agreement": "They agree on its sign, and span 0.47 eV (4% of ωB97M-V's).", "of_which_eV": {"zero-point": -0.06, "spin–orbit": 0.0}}]}], "notes": ["In ωB97M-V the lowest dissociative ionisation here is e⁻ + YCl3(CO) → YCl3⁺ + CO + 2 e⁻, at 11.19 eV. It's the lowest in the other methods too.", "In ωB97M-V the lowest dissociative attachment here is e⁻ + YCl3(CO) → YCl3⁻ + CO, at -0.87 eV. It's the lowest in the other methods too."]}, "structures": [{"species": "YCl3(CO)", "spin": "singlet", "in_ωB97X-D3(BJ)": {"parts": [{"part": "Y", "count": 1, "Hirshfeld_charge_e": 0.7}, {"part": "Cl", "count": 3, "distances_Å": {"Y–Cl": 2.444}, "Hirshfeld_charge_e": -0.3}, {"part": "CO", "count": 1, "distances_Å": {"Y–C": 2.623}, "Hirshfeld_charge_e": 0.2}], "angles_degrees": {"C–Y–Cl": [91, 92], "Cl–Y–Cl": [120]}, "zero_point_energy_eV": 0.274, "harmonic_wavenumbers_cm⁻¹": "28 32 60 76 78 217 248 250 332 389 389 2324", "atoms_Å": "Y 0.000 0.000 0.000; Cl -0.126 -2.403 0.425; Cl -0.626 0.887 -2.189; Cl 0.929 1.492 1.698; C -2.432 0.350 0.918; O -3.468 0.496 1.311"}}, {"species": "YCl3(CO)⁺", "spin": "doublet", "⟨S²⟩_in_ωB97M-V": 0.76, "starts_relaxed": {"by the learned potential": 20, "by DFT": 8}, "in_ωB97X-D3(BJ)": {"parts": [{"part": "Y", "count": 1, "Hirshfeld_charge_e": 0.91, "Hirshfeld_spin": 0.01}, {"part": "Cl", "count": 2, "distances_Å": {"Y–Cl": 2.518}, "Hirshfeld_charge_e": 0.01, "Hirshfeld_spin": 0.5}, {"part": "Cl", "count": 1, "distances_Å": {"Y–Cl": 2.364}, "Hirshfeld_charge_e": -0.19, "Hirshfeld_spin": 0.0}, {"part": "CO", "count": 1, "distances_Å": {"Y–C": 2.681}, "Hirshfeld_charge_e": 0.26, "Hirshfeld_spin": 0.0}], "angles_degrees": {"C–Y–Cl": [105, 119, 120], "Cl–Y–Cl": [63, 123]}, "zero_point_energy_eV": 0.274, "harmonic_wavenumbers_cm⁻¹": "14 26 51 54 194 215 223 229 264 357 430 2355", "atoms_Å": "Y 0.000 0.000 0.000; Cl 1.561 -1.720 0.971; Cl -0.300 0.314 -2.324; Cl 1.999 0.865 1.261; C -2.440 0.352 1.053; O -3.466 0.507 1.457"}}, {"species": "YCl3(CO)⁻", "spin": "doublet", "⟨S²⟩_in_ωB97M-V": 0.75, "starts_relaxed": {"by the learned potential": 20, "by DFT": 8}, "in_ωB97X-D3(BJ)": {"parts": [{"part": "Y", "count": 1, "Hirshfeld_charge_e": 0.49, "Hirshfeld_spin": 0.27}, {"part": "Cl", "count": 2, "distances_Å": {"Y–Cl": 2.505}, "Hirshfeld_charge_e": -0.37, "Hirshfeld_spin": 0.01}, {"part": "Cl", "count": 1, "distances_Å": {"Y–Cl": 2.518}, "Hirshfeld_charge_e": -0.39, "Hirshfeld_spin": 0.02}, {"part": "CO", "count": 1, "distances_Å": {"Y–C": 2.354}, "Hirshfeld_charge_e": -0.34, "Hirshfeld_spin": 0.69}], "angles_degrees": {"C–Y–Cl": [105, 108, 111], "Cl–Y–Cl": [108, 112, 113]}, "zero_point_energy_eV": 0.25, "harmonic_wavenumbers_cm⁻¹": "31i 56 72 82 90 214 261 298 323 340 356 1946", "atoms_Å": "Y 0.000 0.000 0.000; Cl 0.740 -2.392 0.074; Cl -0.005 0.898 -2.352; Cl 1.419 1.529 1.402; C -2.176 -0.023 0.898; O -3.265 -0.039 1.334"}}], "run_times": ["ωB97X-D3(BJ) relaxations of a neutral species, with its vibrations, and its single points in four functionals and with spin–orbit coupling, and its ions at that structure, its Hartree–Fock orbitals and its dipole in small fields, in PySCF (6 atoms): 547 s on 8 vCPUs (AMD EPYC).", "CCSD(T) in a quadruple-zeta basis, in PySCF, 12 runs (5 to 6 atoms): 103 to 3,991 s each on 16 vCPUs (AMD EPYC, Intel Xeon).", "search over the ions' shapes, conformers and spins, with the learned potential OrbMol-v2, 3 runs (4 to 6 atoms): 22 to 27 s each on 4 vCPUs (AMD EPYC).", "ωB97X-D3(BJ) relaxations of a cation, with its vibrations, and its single points in four functionals and with spin–orbit coupling, in PySCF (6 atoms): 1,511 s on 8 vCPUs (AMD EPYC).", "ωB97X-D3(BJ) relaxations of an anion, with its vibrations, and its single points in four functionals and with spin–orbit coupling, in PySCF (6 atoms): 908 s on 8 vCPUs (AMD EPYC).", "search over shapes, conformers and spins, with the learned potential OrbMol-v2 (5 atoms): 24 s on 4 vCPUs (AMD EPYC).", "ωB97X-D3(BJ) relaxations of a neutral species, with its vibrations, and its single points in four functionals and with spin–orbit coupling, and its ions at that structure, its Hartree–Fock orbitals and its dipole in small fields, in PySCF, 4 runs (1 to 5 atoms): 20 to 1,057 s each on 4 vCPUs (AMD EPYC).", "ωB97X-D3(BJ) relaxations of a cation, with its vibrations, and its single points in four functionals and with spin–orbit coupling, in PySCF, 4 runs (1 to 5 atoms): 14 to 666 s each on 4 vCPUs (AMD EPYC).", "ωB97X-D3(BJ) relaxations of an anion, with its vibrations, and its single points in four functionals and with spin–orbit coupling, in PySCF, 3 runs (1 to 5 atoms): 13 to 1,338 s each on 4 vCPUs (AMD EPYC).", "CCSD(T) in a quadruple-zeta basis, in PySCF, 5 runs (1 to 2 atoms): 6 to 11 s each on 4 vCPUs (AMD EPYC).", "CCSD(T) in a quadruple-zeta basis, in PySCF, 6 runs (4 atoms): 143 to 874 s each on 8 vCPUs (AMD EPYC).", "ωB97X-D3(BJ) relaxations of an anion, in PySCF (2 atoms): 14 s on 4 vCPUs (AMD EPYC)."]}